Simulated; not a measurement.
{"formula": "Cs2TlFeF6", "space_group": "Fm-3m", "property": "lattice thermal conductivity", "of": {"temperature_K": 600}, "method": {"name": "the phonons' Boltzmann equation with three-phonon, four-phonon and isotope scattering but none by spins, and wave-like tunnelling between branches, on forces from r²SCAN+U", "program": "The DFT code, phono3py 4.13 and FourPhonon 1.3, with our own scripts for the force constants", "known_error": "In our tests near 300 K, some in PBEsol, crystals that were too anharmonic for this method or had imaginary modes came out at 0.3 to 4 times the measured value."}, "notes": ["The crystal is taken as perfectly ordered, and any mixing of its elements on one kind of site, as in a solid solution, would usually lower the conductivity, and greatly if their masses differ widely.", "Wavevectors q are in the reciprocal axes of the conventional cell.", "The vibrations are calculated without spin–orbit coupling, which can shift them with such heavy atoms.", "The remaining notes are on the crystal's structure and ground state.", "In our tests on five chlorides and bromides, the gap in r²SCAN with a U was up to 1.5 eV too narrow. We have tested no fluoride, whose gap may be several eV too narrow.", "r²SCAN+U can choose the wrong magnetic order, or give one to a crystal that really has none."], "caution": "Some of these results are doubtful; see the notes after them.", "structure": {"cell": {"a": 9.226}, "sites": [["Cs", "8c", 0.25, 0.25, 0.25], ["Tl", "4a", 0, 0, 0], ["Fe", "4b", 0.5, 0.5, 0.5], ["F", "24e", 0.2889, 0, 0]], "relaxed_in": "r²SCAN+U (U = 2.5 eV on Fe)", "starting_structure": "a calculated one from the Materials Project"}, "values": {"conductivity_W_per_m_K": null}, "ground_state": {"method": "r²SCAN+U", "program": "dft", "energy_above_hull_meV_per_atom": 0, "magnetic_order": "antiferromagnetic"}, "notes_on_the_results": {"notes": ["The conductivity isn't settled, since in displacements as large as thermal motion's at 600 K the cubic forces are 38.5% of the harmonic ones, and we trust force constants of the lattice at rest only up to 30%. The fitted force constants give no imaginary phonon.", "Its phonons' widths are on average 81.8% of their frequencies, counting none as over 100%, where we trust this perturbation theory only up to 8%. Without four-phonon scattering, whose calculated rates are unsure once they are so high, the mean width would be 19.6%. The solution itself came to 0.34 W/(m K), as a mean over directions. That and the figures below may be far off, and count as no values. In our tests, crystals that were too anharmonic mostly came out at 0.4 to 0.9 times their measured conductivities, but CuI at 4 times. The force constants were fitted to the forces in 26 randomly displaced supercells, with Born charges found by perturbation theory with PBEsol+U, on the crystal as relaxed in that, with a U of 3.5 eV on Fe.", "The forces are those of the antiferromagnetic state that was calculated, at 0 K. Its spins then have less symmetry than the crystal, so the fit averages the force constants over their domains, and misses the harmonic forces by 0.9%. Heat that the spins carry is left out, and so is their scattering of phonons. That scattering would lower the lattice's part, above all where the spins are disordered. In our test at 300 K, MnF₂, MnO and MnTe, and NiO and Fe₂O₃ with a U, came out at 0.7 to 1.4 times their measured conductivities, but Cr₂O₃ at 3.4 times.", "The heat capacity is 2.06 MJ/(m³ K). In displacements as large as classical thermal motion's, the cubic forces are 38% of the harmonic ones. The strongest bonds set that figure, which says little of a loosely held atom. Over all the modes, most of which carry little heat, the phonons' widths are on average 81.8% of their frequencies, and would be 19.6% without four-phonon scattering. Four-phonon collisions make 62% of the scattering of those that carry the heat.", "Half of the heat is carried by phonons below 76 cm⁻¹, and nine tenths below 458, in a spectrum that reaches 509 and whose widest gap runs from 143 to 219. Half is carried by free paths of over 0.14 nm, in modes that hold 4.0% of the heat capacity. Half is carried by phonons that are faster than 1.6 km/s, and half by those that live longer than 0.11 ps. These medians follow whichever modes still carry the heat, so more scattering can raise them.", "By frequency, in steps of 50 cm⁻¹ from zero, the shares of the heat are 32, 23, 12, 0, 4, 9, 2, 7, 1 and 11%. By branch, counted from the lowest at each wavevector, the first 6 carry 17, 13, 0, 0, 0 and 0%, and the other 24 together 68%.", "These are the 8 modes with the largest shares of the heat on this mesh of 729 wavevectors, each with its number of equivalent wavevectors, its frequency, speed and lifetime, and their joint share: branch 1 at q = (1/9, 1/9, 1/9), ×8, 13 cm⁻¹, 1.9 km/s, 1.4 ps, 7.1%; branch 2 at q = (1/9, 1/9, 1/9), ×8, 13 cm⁻¹, 1.9 km/s, 1.4 ps, 7.1%; branch 1 at q = (1/3, 1/9, 1/9), ×24, 21 cm⁻¹, 1.6 km/s, 0.45 ps, 3.5%; branch 12 at q = (5/9, 1/3, 1/9), ×48, 71 cm⁻¹, 1.5 km/s, 0.23 ps, 2.6%; branch 2 at q = (1/3, 1/9, 1/9), ×24, 22 cm⁻¹, 1.6 km/s, 0.30 ps, 2.5%; branch 1 at q = (2/9, 2/9, 0), ×12, 16 cm⁻¹, 1.4 km/s, 0.61 ps, 1.9%; branch 15 at q = (5/9, 1/9, 1/9), ×24, 112 cm⁻¹, 2.5 km/s, 0.11 ps, 1.9%; branch 1 at q = (2/9, 0, 0), ×6, 11 cm⁻¹, 1.4 km/s, 0.97 ps, 1.8%. The modes nearest Γ also stand for the longer waves that the mesh misses, so their shares, and those of the lowest frequencies, depend on the mesh. The four-phonon rates are sampled at random, so the lifetime and share of a mode that is scattered mostly that way can be far off.", "It would be 78% higher without four-phonon scattering, the same with one isotope of each element, and the same by relaxation times. Tunnelling between modes gives 91% of it, or 0.31 W/(m K), which is left out of the shares of the heat above. In grains of 100 nm, whose walls scatter every phonon, it is 0.34 W/(m K), or 100% as much. That includes 0.31 W/(m K) of tunnelling, which was calculated again with the walls' scattering added to the modes' widths. Of the heat in those grains, tunnelling aside, half is carried below 77 cm⁻¹ and nine tenths below 458, and the lowest three branches carry 31%. Tunnelling isn't calculated again for the mean values without four-phonon scattering and with one isotope of each element, but is held at 0.31 W/(m K).", "By the fitted force constants, the lowest optical mode at Γ is 30 cm⁻¹, with 100% of its kinetic energy on F; and the lowest mode of the waves that double the cell, at L, is 35 cm⁻¹, with 57% of its kinetic energy on F, 27% on Cs and 16% on Tl. Under 40 cm⁻¹ the fit can be off by tens of cm⁻¹, and can hide a weak instability. A mode can be low because its atoms are heavy, so these shares needn't show which atom is held most loosely.", "At 600 K its phonons are strongly damped. Heat then also shifts their frequencies, which is left out, and can change the value by a third or more.", "A separate calculation of its harmonic spectrum, by frozen waves, found no imaginary mode at its own wavevectors."]}, "run_times": {"this_property": ["Drawing of randomly displaced supercells: 1 s on 4 vCPUs (Intel Xeon).", "r²SCAN+U single point, 30 runs (spin-polarised): from 15 s (60 atoms, 4 k-points) to 42 s (100 atoms, 4 k-points) on 16 vCPUs (AMD EPYC), summing to 13 min.", "PBEsol+U single point, 2 runs (20 atoms, spin-polarised): 12 s (36 k-points) and 17 s (108 k-points) on 4 vCPUs (AMD EPYC).", "PBEsol+U relaxation (20 atoms, 36 k-points, spin-polarised, 5 steps): 10 s on 16 vCPUs (AMD EPYC).", "PBEsol+U single point with band energies, 2 runs (20 atoms, 108 k-points, spin-polarised): 13 s (bands at 21 k-points) and 15 s (bands at 40 k-points) on 16 vCPUs (AMD EPYC).", "PBEsol+U DFPT permittivity and Born charges with their ground state (20 atoms, 49 k-points, further k-points of its own for the field's response, spin-polarised): 30 s on 16 vCPUs (AMD EPYC).", "phono3py and FourPhonon, phonon Boltzmann transport with three-phonon scattering and randomly sampled four-phonon processes, after a fit of force constants to given forces (10 atoms, 729 three-phonon q-points): 46 s on 16 vCPUs (AMD EPYC).", "Together these used 3.9 vCPU-hours."]}}